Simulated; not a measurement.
{"formula": "CaRh4P2", "space_group": "P4_2/mnm", "property": "plasma frequency and Fermi velocity", "method": {"name": "r²SCAN", "program": "The DFT code and BoltzTraP2 26.3.1", "known_error": "In our tests on 28 metals, its plasma frequencies missed the measured ones by 13% in the median and were mostly too high, most of all in the magnets Fe and FeSn, at 1.7 and 2.6 times the measured."}, "notes": ["BoltzTraP2 interpolated the bands from 268 irreducible k-points. The sums over the Fermi surface are at 300 K, without spin–orbit coupling. The plasma frequency is Drude's, unscreened. All electrons are taken to have one mean free path λ, which isn't calculated. Correlations that make electrons heavier are left out."], "values": {"plasma_frequency_eV": 4.22, "rms_fermi_velocity_1e5_m_per_s": 4.89, "resistivity_times_mean_free_path_1e-16_ohm_m2": 13.9, "lowest_plasma_frequency_eV": 3.26, "highest_plasma_frequency_eV": 5.67, "resistivity_times_mean_free_path_along_best_axis_1e-16_ohm_m2": 7.79, "resistivity_times_mean_free_path_along_worst_axis_1e-16_ohm_m2": 22.8}, "structure": {"cell": {"a": 7.595, "c": 3.64}, "sites": [["Ca", "2a", 0, 0, 0], ["Rh", "8i", 0.1746, 0.571, 0], ["P", "4f", 0.2661, 0.2661, 0]], "relaxed_in": "r²SCAN", "starting_structure": "a calculated one from the Alexandria database"}, "ground_state": {"method": "r²SCAN", "program": "dft", "energy_above_hull_meV_per_atom": 44, "magnetic_order": "none"}, "notes_on_the_results": {"notes": ["The plasma frequency is 3.26 eV in the ab plane and 5.67 along c, with a root mean square of 4.22. On their own k-mesh, these sums have 0.43 states per eV and atom at the Fermi level.", "The resistivity times λ is 22.8 × 10⁻¹⁶ Ω m² in the ab plane and 7.79 along c, with a harmonic mean of 13.9."]}, "run_times": {"this_property": ["r²SCAN single point with band energies (14 atoms, 216 k-points, bands at 48 k-points): 48 s on 4 vCPUs (Intel Xeon).", "r²SCAN single point with band energies, 4 runs (14 atoms, 216 k-points): from 13 s (bands at 110 k-points) to 37 s (bands at 320 k-points) on 16 vCPUs (Intel Xeon), summing to 1.9 min.", "BoltzTraP2, band interpolation and Boltzmann transport, 3 runs (14 atoms, 8 bands): from 3 s (110 irreducible k-points) to 6 s (268 irreducible k-points) on 4 vCPUs (AMD EPYC), summing to 13 s.", "Together these used 34 vCPU-minutes."]}}